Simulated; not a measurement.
{"formula": "MgIn4Ga", "space_group": "Pmmm", "property": "Bader charges", "method": {"name": "r²SCAN, with Bader's analysis of the density", "program": "our DFT code", "known_error": "In our tests on over 100 crystals, our DFT code's and VASP's mean charges of an element differed by 0.01 e in the median, and by about 0.3 e at most, in perchlorates, where our DFT code's match a calculation with all the electrons."}, "notes": ["Sites are numbered by element in the order of the structure's list, and are given only where an element's atoms differ by 0.05 e or more.", "A Bader charge is not an oxidation state: in a salt it's usually smaller, and in an alloy it also counts how the atoms share the space.", "Our own script averages the atoms' charges, and gives any maximum of the density on a bond between two like atoms of a non-metal or metalloid to those atoms.", "Electrons between the atoms, as in an electride, count as an atom's unless the density has a maximum there."], "values": {"mean_charges_e": {"Mg": 1.43, "In": -0.32, "Ga": -0.17}, "charges_of_unlike_sites_e": {"In1": 0.09, "In2": -0.72}, "mean_basin_volumes_Å3": {"Mg": 8.1, "In": 28.8, "Ga": 20.4}}, "structure": {"cell": {"a": 3.195, "b": 3.437, "c": 13.092}, "sites": [["Mg", "1a", 0, 0, 0], ["In", "2s", 0.5, 0, 0.3536], ["In", "2t", 0.5, 0.5, 0.1578], ["Ga", "1g", 0, 0.5, 0.5]], "relaxed_in": "r²SCAN", "starting_structure": "a calculated one from the Alexandria database"}, "ground_state": {"method": "r²SCAN", "program": "our DFT code", "energy_above_hull_meV_per_atom": 58, "magnetic_order": "none"}, "notes_on_the_results": {"notes": ["The remaining notes are on the crystal's structure and ground state.", "The crystal's relaxation began in space group P2/m with 6 atoms in the primitive cell, and ended within 0.03 Å of the higher symmetry of space group Pmmm."]}, "run_times": {"this_property": ["Our DFT code, r²SCAN single point with Bader charges (6 atoms, 624 k-points): 20 s on 4 vCPUs (AMD EPYC)."]}}